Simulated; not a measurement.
{"series": "Guests as interstitials at the coincidence interface of Al-terminated θ-CuAl2(001) with two sheets of graphene", "what_changes": "the guest", "about": "These values are gathered from the members' own records, and the series may have further members that aren't given here. A pair of members is compared in the methods that have both. The methods disagree on it if two put it in opposite orders, each by more than any stated margin, and it's otherwise too close to tell if one is within that margin. Signs are counted likewise. A percentage is null where the mean size is within the margin. Agreement between methods doesn't show that they're right.", "quantities": [{"quantity": "segregation energy, in eV: the guest's lowest form at the interface less its lowest in the bulk, so negative where it's bound", "methods_and_checks": ["r²SCAN+rVV10 relaxations, from a learned potential's search, with the other methods as single points on those structures, scaled to their own lattices. They're at 0 K, with one guest in a small periodic cell. A guest is kept to its named sort of site, in the bulk too, though it may prefer another. In our tests on 6 cases at interfaces, twice the area moved the lowest segregation energy by 0.04 eV on average (8% of the mean size, and at most 0.11 eV), and the change in the work of separation by 0.07 eV on average (8% of the mean size, and at most 0.18 eV). Harder searches on other potentials found a form over 0.05 eV lower, in the bulk or at the interface, in none of 20 random cases, and on the faces in 4 of 20. None of those tests had a compound wire or SiO2. An added guest in a conducting compound has many forms. Too few measurements could be compared to pass or fail our segregation energies at interfaces. Against the only one, a loosely measured enthalpy at Al's interface with Al₂O₃, r²SCAN bound the guest too weakly, by 57% of the measured size."], "members": [{"member": "H as an interstitial", "note": "In RPBE+D4, at the interface, the program questioned a state or an energy (dispersion_reference_change).", "r²SCAN+rVV10": -0.54, "rev-vdW-DF2": -0.33, "RPBE+D4": -0.52}, {"member": "B as an interstitial", "note": "In RPBE+D4, at the interface, the program questioned a state or an energy (dispersion_reference_change).", "r²SCAN+rVV10": -0.05, "rev-vdW-DF2": 0.08, "RPBE+D4": 0.06}, {"member": "C as an interstitial", "note": "In RPBE+D4, at the interface, the program questioned a state or an energy (dispersion_reference_change).", "r²SCAN+rVV10": 0.07, "rev-vdW-DF2": 0.17, "RPBE+D4": 0.03}, {"member": "N as an interstitial", "note": "In RPBE+D4, at the interface, the program questioned a state or an energy (dispersion_reference_change).", "r²SCAN+rVV10": 0.09, "rev-vdW-DF2": 0.2, "RPBE+D4": 0.04}, {"member": "O as an interstitial", "note": "In RPBE+D4, at the interface, the program questioned a state or an energy (dispersion_reference_change).", "r²SCAN+rVV10": -0.52, "rev-vdW-DF2": -0.41, "RPBE+D4": -0.64}, {"member": "F as an interstitial", "note": "In RPBE+D4, at the interface, the program questioned a state or an energy (dispersion_reference_change).", "r²SCAN+rVV10": -1.35, "rev-vdW-DF2": -1.07, "RPBE+D4": -1.53}], "agreement": {"margin": 0.05, "all methods": {"on_each_member's_sign": {"agree": 3, "disagree": 0, "too_close_to_tell": 3}, "on_each_pair's_order": {"agree": 11, "disagree": 0, "too_close_to_tell": 4}}, "rev-vdW-DF2 against r²SCAN+rVV10": {"on_each_member's_sign": {"agree": 5, "disagree": 0, "too_close_to_tell": 1}, "on_each_pair's_order": {"agree": 13, "disagree": 0, "too_close_to_tell": 2}, "mean_difference": 0.157, "mean_absolute_difference_as_percent_of_the_mean_size": 35.9, "mean_absolute_difference_in_changes_between_members_as_percent_of_their_mean_size": 12.8}, "RPBE+D4 against r²SCAN+rVV10": {"on_each_member's_sign": {"agree": 3, "disagree": 0, "too_close_to_tell": 3}, "on_each_pair's_order": {"agree": 11, "disagree": 0, "too_close_to_tell": 4}, "mean_difference": -0.0433, "mean_absolute_difference_as_percent_of_the_mean_size": 19.8, "mean_absolute_difference_in_changes_between_members_as_percent_of_their_mean_size": 19.8}}}, {"quantity": "change in the ideal work of separation, in eV for each guest, when the interface is parted into two free faces, with the guest on the face of the wire", "methods_and_checks": ["r²SCAN+rVV10 relaxations, from a learned potential's search, with the other methods as single points on those structures, scaled to their own lattices. They're at 0 K, with one guest in a small periodic cell. A guest is kept to its named sort of site, in the bulk too, though it may prefer another. In our tests on 6 cases at interfaces, twice the area moved the lowest segregation energy by 0.04 eV on average (8% of the mean size, and at most 0.11 eV), and the change in the work of separation by 0.07 eV on average (8% of the mean size, and at most 0.18 eV). Harder searches on other potentials found a form over 0.05 eV lower, in the bulk or at the interface, in none of 20 random cases, and on the faces in 4 of 20. None of those tests had a compound wire or SiO2. An added guest in a conducting compound has many forms. This sort missed its lab check, of the sign of a guest's effect on adhesion. With the guest in the lowest form that counted on either face, r²SCAN (in some cases r²SCAN+rVV10) had the right sign in 12 of 13 cases where it lowers a measured adhesion, and in 6 of 11 where it raises one (3 of 11 before we found values on oxides' faces unsound, and stopped counting them). With the guest kept on the wire's face those were 9 of 13 and 9 of 11. Most of the measurements are loose, and a bare face can be far more reactive than a real one."], "members": [{"member": "H as an interstitial", "note": "In RPBE+D4, at the interface, the program questioned a state or an energy (dispersion_reference_change). In RPBE+D4, on the faces, the program questioned a state or an energy (dispersion_reference_change).", "r²SCAN+rVV10": 0.05, "rev-vdW-DF2": 0.03, "RPBE+D4": 0.02}, {"member": "C as an interstitial", "note": "In RPBE+D4, at the interface, the program questioned a state or an energy (dispersion_reference_change). In RPBE+D4, on the faces, the program questioned a state or an energy (dispersion_reference_change). In r²SCAN+rVV10, on the faces, the final single point has forces of up to 0.31 eV/Å, so the form may lie somewhat lower.", "r²SCAN+rVV10": -0.07, "rev-vdW-DF2": -0.03, "RPBE+D4": 0.02}, {"member": "N as an interstitial", "note": "In RPBE+D4, at the interface, the program questioned a state or an energy (dispersion_reference_change). In RPBE+D4, on the faces, the program questioned a state or an energy (dispersion_reference_change). In r²SCAN+rVV10, on the faces, the final single point has forces of up to 0.47 eV/Å, so the form may lie somewhat lower.", "r²SCAN+rVV10": -0.14, "rev-vdW-DF2": -0.12, "RPBE+D4": -0.09}, {"member": "O as an interstitial", "note": "In RPBE+D4, at the interface, the program questioned a state or an energy (dispersion_reference_change). In RPBE+D4, on the faces, the program questioned a state or an energy (dispersion_reference_change).", "r²SCAN+rVV10": -0.06, "rev-vdW-DF2": -0.07, "RPBE+D4": -0.06}, {"member": "F as an interstitial", "note": "In RPBE+D4, at the interface, the program questioned a state or an energy (dispersion_reference_change). In RPBE+D4, on the faces, the program questioned a state or an energy (dispersion_reference_change).", "r²SCAN+rVV10": -0.05, "rev-vdW-DF2": -0.1, "RPBE+D4": -0.16}], "agreement": {"margin": 0.05, "all methods": {"on_each_member's_sign": {"agree": 2, "disagree": 0, "too_close_to_tell": 3}, "on_each_pair's_order": {"agree": 4, "disagree": 1, "too_close_to_tell": 5}}, "rev-vdW-DF2 against r²SCAN+rVV10": {"on_each_member's_sign": {"agree": 2, "disagree": 0, "too_close_to_tell": 3}, "on_each_pair's_order": {"agree": 5, "disagree": 0, "too_close_to_tell": 5}, "mean_difference": -0.004, "mean_absolute_difference_as_percent_of_the_mean_size": 37.8, "mean_absolute_difference_in_changes_between_members_as_percent_of_their_mean_size": 55.0}, "RPBE+D4 against r²SCAN+rVV10": {"on_each_member's_sign": {"agree": 2, "disagree": 0, "too_close_to_tell": 3}, "on_each_pair's_order": {"agree": 4, "disagree": 1, "too_close_to_tell": 5}, "mean_difference": 0.0, "mean_absolute_difference_as_percent_of_the_mean_size": 75.7, "mean_absolute_difference_in_changes_between_members_as_percent_of_their_mean_size": 120.0}}}, {"quantity": "change in the ideal work of separation, in eV for each guest, when the interface is parted into two free faces, with the guest on the face of the other material", "methods_and_checks": ["r²SCAN+rVV10 relaxations, from a learned potential's search, with the other methods as single points on those structures, scaled to their own lattices. They're at 0 K, with one guest in a small periodic cell. A guest is kept to its named sort of site, in the bulk too, though it may prefer another. In our tests on 6 cases at interfaces, twice the area moved the lowest segregation energy by 0.04 eV on average (8% of the mean size, and at most 0.11 eV), and the change in the work of separation by 0.07 eV on average (8% of the mean size, and at most 0.18 eV). Harder searches on other potentials found a form over 0.05 eV lower, in the bulk or at the interface, in none of 20 random cases, and on the faces in 4 of 20. None of those tests had a compound wire or SiO2. An added guest in a conducting compound has many forms. This sort missed its lab check, of the sign of a guest's effect on adhesion. With the guest in the lowest form that counted on either face, r²SCAN (in some cases r²SCAN+rVV10) had the right sign in 12 of 13 cases where it lowers a measured adhesion, and in 6 of 11 where it raises one (3 of 11 before we found values on oxides' faces unsound, and stopped counting them). With the guest kept on the wire's face those were 9 of 13 and 9 of 11. Most of the measurements are loose, and a bare face can be far more reactive than a real one."], "members": [{"member": "H as an interstitial", "note": "In RPBE+D4, at the interface, the program questioned a state or an energy (dispersion_reference_change). In RPBE+D4, on the faces, the program questioned a state or an energy (dispersion_reference_change).", "r²SCAN+rVV10": 1.52, "rev-vdW-DF2": 1.34, "RPBE+D4": 1.47}, {"member": "C as an interstitial", "note": "In RPBE+D4, at the interface, the program questioned a state or an energy (dispersion_reference_change). In RPBE+D4, on the faces, the program questioned a state or an energy (dispersion_reference_change). In r²SCAN+rVV10, on the faces, the final single point has forces of up to 0.31 eV/Å, so the form may lie somewhat lower.", "r²SCAN+rVV10": 4.95, "rev-vdW-DF2": 4.66, "RPBE+D4": 5.0}, {"member": "N as an interstitial", "note": "In RPBE+D4, at the interface, the program questioned a state or an energy (dispersion_reference_change). In RPBE+D4, on the faces, the program questioned a state or an energy (dispersion_reference_change). In r²SCAN+rVV10, on the faces, the final single point has forces of up to 0.47 eV/Å, so the form may lie somewhat lower.", "r²SCAN+rVV10": 5.48, "rev-vdW-DF2": 5.11, "RPBE+D4": 5.36}, {"member": "O as an interstitial", "note": "In RPBE+D4, at the interface, the program questioned a state or an energy (dispersion_reference_change). In RPBE+D4, on the faces, the program questioned a state or an energy (dispersion_reference_change).", "r²SCAN+rVV10": 5.38, "rev-vdW-DF2": 4.94, "RPBE+D4": 5.22}, {"member": "F as an interstitial", "note": "In RPBE+D4, at the interface, the program questioned a state or an energy (dispersion_reference_change). In RPBE+D4, on the faces, the program questioned a state or an energy (dispersion_reference_change).", "r²SCAN+rVV10": 3.63, "rev-vdW-DF2": 3.29, "RPBE+D4": 3.26}], "agreement": {"margin": 0.05, "all methods": {"on_each_member's_sign": {"agree": 5, "disagree": 0}, "on_each_pair's_order": {"agree": 10, "disagree": 0}}, "rev-vdW-DF2 against r²SCAN+rVV10": {"on_each_member's_sign": {"agree": 5, "disagree": 0}, "on_each_pair's_order": {"agree": 10, "disagree": 0}, "mean_difference": -0.324, "mean_absolute_difference_as_percent_of_the_mean_size": 7.7, "mean_absolute_difference_in_changes_between_members_as_percent_of_their_mean_size": 6.2}, "RPBE+D4 against r²SCAN+rVV10": {"on_each_member's_sign": {"agree": 5, "disagree": 0}, "on_each_pair's_order": {"agree": 10, "disagree": 0}, "mean_difference": -0.13, "mean_absolute_difference_as_percent_of_the_mean_size": 3.6, "mean_absolute_difference_in_changes_between_members_as_percent_of_their_mean_size": 9.8}}}]}